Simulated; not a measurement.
{"formula": "NiCoRhO4", "space_group": "P4_122", "property": "orbital make-up of the electronic states", "method": {"name": "r²SCAN+U (U = 2.4 eV on Ni and 2.3 eV on Co), with Löwdin's projections of the states", "program": "our DFT code", "known_error": "In our tests on eleven compounds of Cr to Ni, VASP's U, which acts on other orbitals than our DFT code's, gave the d states 1 to 9 points more of the valence edge, in one made the lowest empty state another band's, and moved the d states' centre up by up to 0.4 eV and the anion's p down by up to 0.6 in the five where those were compared, while another choice of orbitals often changes a share by 10 to 60% of itself."}, "notes": ["Our DFT code projects the states on free atoms' orbitals, made orthogonal by Löwdin's method, and our own script averages over energy, so counts and shares are approximate.", "A shell's centre is the mean energy of the middle 80% of its filled states, over all its element's atoms, and its marks are the means around their 10% and 90% points. Its count includes its share of the bonds, so a formally empty shell has one too.", "What a shell has below the lowest energy that is counted, as in the 2s bands of N, O and F, is left out, so its count can be short.", "Energies are from the Fermi level, and states are counted down to −12 eV. A shell may have gaps between its marks, so its centre is a mean and needn't be a level. Weight in a distant band can pull a mark far out, and the centre too.", "The U lowers the filled states of the shell that it acts on and raises the empty ones, so these figures depend on its size.", "Densities of states are of both spins, and are converged to about 5%, except beside narrow peaks and in dips. Those at the Fermi level are averaged over about 0.1 eV, so beside a steep edge they take in its tail.", "The rest of the states lies in shells that aren't named, such as most elements' outer s, or in no orbital, as between the atoms. Most metals' empty p shells aren't projected on, so their neighbours' counts and shares take in part of that weight.", "The remaining notes are on the crystal's structure and ground state.", "r²SCAN+U can choose the wrong magnetic order, or give one to a crystal that really has none."], "caution": "The crystal's structure or ground state is in some doubt; see the notes after the results.", "values": {"filled_shells": {"Ni 3d": {"electrons_per_atom": 8.2, "centre_eV": -3.14, "lower_mark_eV": -5.9, "upper_mark_eV": -1.4}, "Co 3d": {"electrons_per_atom": 7.1, "centre_eV": -3.39, "lower_mark_eV": -6.2, "upper_mark_eV": -1.0}, "Rh 4d": {"electrons_per_atom": 7.1, "centre_eV": -2.95, "lower_mark_eV": -6.6, "upper_mark_eV": -0.4}, "O 2p": {"electrons_per_atom": 5.0, "centre_eV": -4.19, "lower_mark_eV": -6.6, "upper_mark_eV": -1.1}}, "states_at_the_fermi_level_per_eV_per_atom": 0.38, "mean_states_per_eV_per_atom_in_ranges_from_the_fermi_level": {"−1.5 to 0 eV": 0.79, "−0.3 to 0 eV": 0.46, "0 to 0.3 eV": 0.4, "0 to 1.5 eV": 0.096}, "shares_at_the_fermi_level_percent": {"Rh 4d": 45, "O 2p": 35, "Co 3d": 12, "Ni 3d": 5, "the rest": 3}, "states_at_the_fermi_level_per_eV_per_atom_of_its_element": {"Ni 3d": 0.14, "Co 3d": 0.32, "Rh 4d": 1.18, "O 2p": 0.23}}, "structure": {"cell": {"a": 5.929, "c": 8.461}, "sites": [["Ni", "4a", 0, 0.2441, 0], ["Co", "4c", 0.2502, 0.2502, 0.375], ["Rh", "4b", 0.5, 0.2436, 0], ["O", "8d", 0.015, 0.2554, 0.7603], ["O", "8d", 0.2549, 0.4802, 0.9887]], "relaxed_in": "r²SCAN+U (U = 2.4 eV on Ni and 2.3 eV on Co)", "starting_structure": "a calculated one from the Open Quantum Materials Database"}, "ground_state": {"method": "r²SCAN+U", "program": "our DFT code", "energy_above_hull_meV_per_atom": 25, "magnetic_order": "ferrimagnetic", "kind_of_order_is_decided_in_this_method": false}, "notes_on_the_results": {"notes": ["Within 1.5 eV of the Fermi level the density of states, per eV and atom and averaged over about 0.1 eV, is highest (1.09) at the lower end of that range. Within 1.5 eV of the Fermi level it is lowest (0.000) at +1.15 eV.", "The remaining notes are on the crystal's structure and ground state.", "The magnetic order is undecided, since the lowest states are too close to rank with confidence.", "The electrons with a U may settle in several states, and this is the lowest that a search found in this cell.", "The ground state's Fermi level lies about 0.4 eV below a gap of about 1.6 eV, with 4 holes between them for every 28 atoms.", "The crystal comes out as a metal with its U, which suits insulators: a U favours moments, and an order of charges or orbitals that would open a gap can be missed.", "The ground state leaves out spin–orbit coupling, which is strong on Rh, and can change or remove the moments, and with them the order and any gap."]}, "run_times": {"this_property": ["Our DFT code, r²SCAN+U single point with density of states (28 atoms, 180 k-points, 968-point k-mesh for the density of states, spin-polarised): 5.4 min on 16 vCPUs (Intel Xeon)."]}}